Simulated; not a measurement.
{"series": "on several surfaces: first WF₆ dissociates at its bond to F; then the fragment gives F to the face; and in this step the fragment gives F to the face", "what_changes": "the surface", "about": "These values are gathered from the members' own records, and the series may have further members that aren't given here. A pair of members is compared in the methods that have both. The methods disagree on it if two put it in opposite orders, each by more than any stated margin, and it's otherwise too close to tell if one is within that margin. Signs are counted likewise. A percentage is null where the mean size is within the margin. Agreement between methods doesn't show that they're right.", "quantities": [{"quantity": "the barrier from the lowest earlier minimum on the surface to the saddle, in eV", "methods_and_checks": [{"for": ["bare Co(0001)"], "about": "Plane-wave PAW DFT on slabs in the DFT code, with no zero-point terms. A learned potential proposed the structures, r²SCAN+rVV10 converged them, and any other method is a single point on those. This sort of step hasn't been checked against measurements. Where 17 of our saddles' energies from the gas were set against experiments, mostly for small molecules on silicon and metals, r²SCAN+rVV10 was off by 0.38 eV on average (70% of their mean size), and too low in 16. On the same structures the error was 0.30 eV (55%) in rev-vdW-DF2, 0.28 eV (51%) in RPBE. The methods' agreement is therefore also counted without them."}, {"for": ["bare Mo(110)", "bare Ru(0001)", "bare W(110)"], "about": "Plane-wave PAW DFT on slabs in the DFT code, with no zero-point terms. A learned potential proposed the structures, r²SCAN+rVV10 converged them, and any other method is a single point on those. This sort of step hasn't been checked against measurements. Where 17 of our saddles' energies from the gas were set against experiments, mostly for small molecules on silicon and metals, r²SCAN+rVV10 was off by 0.38 eV on average (70% of their mean size), and too low in 16. On the same structures the error was 0.30 eV (55%) in rev-vdW-DF2, 0.28 eV (51%) in RPBE. RPBE has no dispersion term, so can put a state that dispersion binds, as it does a large adsorbed molecule, far too high. The methods' agreement is therefore also counted without it."}], "members": [{"member": "bare Co(0001)", "note": "Its own record lists a doubt.", "rev-vdW-DF2": 1.2, "RPBE": 1.06}, {"member": "bare Mo(110)", "r²SCAN+rVV10": 0.67, "rev-vdW-DF2": 0.64, "RPBE": 0.73}, {"member": "bare Ru(0001)", "r²SCAN+rVV10": 1.08, "rev-vdW-DF2": 1.08, "RPBE": 1.23}, {"member": "bare W(110)", "r²SCAN+rVV10": 0.7, "rev-vdW-DF2": 0.68, "RPBE": 0.75}]}, {"quantity": "the largest rise on the whole way from the reactants to the products, any desorption included, in eV", "methods_and_checks": [{"for": ["bare Co(0001)"], "about": "Plane-wave PAW DFT on slabs in the DFT code, with no zero-point terms. A learned potential proposed the structures, r²SCAN+rVV10 converged them, and any other method is a single point on those. This sort of step hasn't been checked against measurements. Where 17 of our saddles' energies from the gas were set against experiments, mostly for small molecules on silicon and metals, r²SCAN+rVV10 was off by 0.38 eV on average (70% of their mean size), and too low in 16. On the same structures the error was 0.30 eV (55%) in rev-vdW-DF2, 0.28 eV (51%) in RPBE. The methods' agreement is therefore also counted without them."}, {"for": ["bare Mo(110)", "bare Ru(0001)", "bare W(110)"], "about": "Plane-wave PAW DFT on slabs in the DFT code, with no zero-point terms. A learned potential proposed the structures, r²SCAN+rVV10 converged them, and any other method is a single point on those. This sort of step hasn't been checked against measurements. Where 17 of our saddles' energies from the gas were set against experiments, mostly for small molecules on silicon and metals, r²SCAN+rVV10 was off by 0.38 eV on average (70% of their mean size), and too low in 16. On the same structures the error was 0.30 eV (55%) in rev-vdW-DF2, 0.28 eV (51%) in RPBE. RPBE has no dispersion term, so can put a state that dispersion binds, as it does a large adsorbed molecule, far too high. The methods' agreement is therefore also counted without it."}], "members": [{"member": "bare Co(0001)", "note": "Its own record lists a doubt.", "rev-vdW-DF2": 1.2, "RPBE": 1.06}, {"member": "bare Mo(110)", "r²SCAN+rVV10": 0.67, "rev-vdW-DF2": 0.64, "RPBE": 0.73}, {"member": "bare Ru(0001)", "r²SCAN+rVV10": 1.08, "rev-vdW-DF2": 1.08, "RPBE": 1.23}, {"member": "bare W(110)", "r²SCAN+rVV10": 0.7, "rev-vdW-DF2": 0.68, "RPBE": 0.75}]}, {"quantity": "the reaction energy, in eV", "methods_and_checks": [{"for": ["bare Co(0001)"], "about": "Plane-wave PAW DFT on slabs in the DFT code, with no zero-point terms. A learned potential proposed the structures, r²SCAN+rVV10 converged them, and any other method is a single point on those. This sort of step hasn't been checked against measurements. Where 17 of our saddles' energies from the gas were set against experiments, mostly for small molecules on silicon and metals, r²SCAN+rVV10 was off by 0.38 eV on average (70% of their mean size), and too low in 16. On the same structures the error was 0.30 eV (55%) in rev-vdW-DF2, 0.28 eV (51%) in RPBE. The methods' agreement is therefore also counted without them."}, {"for": ["bare Mo(110)", "bare Ru(0001)", "bare W(110)"], "about": "Plane-wave PAW DFT on slabs in the DFT code, with no zero-point terms. A learned potential proposed the structures, r²SCAN+rVV10 converged them, and any other method is a single point on those. This sort of step hasn't been checked against measurements. Where 17 of our saddles' energies from the gas were set against experiments, mostly for small molecules on silicon and metals, r²SCAN+rVV10 was off by 0.38 eV on average (70% of their mean size), and too low in 16. On the same structures the error was 0.30 eV (55%) in rev-vdW-DF2, 0.28 eV (51%) in RPBE. RPBE has no dispersion term, so can put a state that dispersion binds, as it does a large adsorbed molecule, far too high. The methods' agreement is therefore also counted without it."}], "members": [{"member": "bare Co(0001)", "note": "Its own record lists a doubt.", "r²SCAN+rVV10": 0.85, "rev-vdW-DF2": 0.86, "RPBE": 0.91}, {"member": "bare Mo(110)", "r²SCAN+rVV10": -0.15, "rev-vdW-DF2": -0.1, "RPBE": -0.05}, {"member": "bare Ru(0001)", "r²SCAN+rVV10": 0.67, "rev-vdW-DF2": 0.7, "RPBE": 0.89}, {"member": "bare W(110)", "r²SCAN+rVV10": -0.31, "rev-vdW-DF2": -0.3, "RPBE": -0.31}], "agreement": {"margin": 0.03, "rev-vdW-DF2 against r²SCAN+rVV10": {"on_each_member's_sign": {"agree": 4, "disagree": 0}, "on_each_pair's_order": {"agree": 6, "disagree": 0}, "mean_difference": 0.025, "mean_absolute_difference_as_percent_of_the_mean_size": 5.1, "mean_absolute_difference_in_changes_between_members_as_percent_of_their_mean_size": 3.3}, "RPBE against r²SCAN+rVV10": {"on_each_member's_sign": {"agree": 4, "disagree": 0}, "on_each_pair's_order": {"agree": 5, "disagree": 0, "too_close_to_tell": 1}, "mean_difference": 0.095, "mean_absolute_difference_as_percent_of_the_mean_size": 19.2, "mean_absolute_difference_in_changes_between_members_as_percent_of_their_mean_size": 16.3}}}]}